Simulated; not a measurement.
{"formula": "NaLi2CeI6", "space_group": "R3", "property": "refractive index and optical absorption", "method": {"name": "r²SCAN+U by independent particles, moved to HSE06's gap, without excitons, local fields, phonons or spin–orbit coupling", "program": "dft", "known_error": "We have no test on magnets, and in our tests on 54 other crystals with direct gaps over 1.2 eV, it missed the refractive index measured below the gap by 3% on average."}, "notes": ["In a magnet one shift for all transitions is crude, and those within an ion's own shell, which colour many such crystals, are missing. If p, d or f levels of I form a band edge, spin–orbit coupling mixes them, which can brighten a weak or forbidden transition, though not one that parity forbids. r²SCAN+U misplaces the f levels of Ce, so the transitions from or to them are unreliable.", "Spin–orbit coupling, which is left out, splits a partly filled f shell, and may change the gap and this spectrum markedly.", "The onsets share the error of HSE06's gap. We have no test on such magnets, and in our tests on 44 magnetic insulators of 3d metals HSE06 missed the measured gap by 0.7 eV on average.", "Coordinates of k are in the reciprocal axes of the conventional cell.", "The remaining notes are on the crystal's structure and ground state.", "In our tests on UO₂, CeO₂ and CeF₃, the gap in r²SCAN+U was about 1 to 3 eV too narrow (against the measured gaps in Chen and Kaltsoyannis, J. Phys. Chem. C 126, 11426, 2022; Lukens et al., Chemical Science, 2023; and Itoh et al., Journal of Luminescence, 2009).", "r²SCAN+U can choose the wrong magnetic order, or give one to a crystal that really has none."], "caution": "The crystal's structure or ground state is in some doubt; see the notes after the results.", "values": {"refractive_index_at_long_wavelengths": 1.85, "electronic_permittivity": 3.41, "refractive_index_at_589_nm": 1.89, "refractive_index_at_589_nm_by_polarisation": {"across c": 1.89, "along c": 1.88}, "birefringence_at_long_wavelengths": 0.003, "birefringence_at_589_nm": 0.003, "abbe_number": 32, "onset_of_direct_absorption_at_1_per_μm_eV": 4.69, "onset_above_band_gap_eV": 0.57, "onset_of_direct_absorption_at_10_per_μm_eV": 5.61, "direct_absorption_at_589_nm_per_μm": 0, "efficiency_of_an_ideal_solar_cell_0.5_μm_thick_by_direct_absorption_percent": 0.0}, "structure": {"cell": {"a": 7.742, "c": 21.355}, "sites": [["Na", "3a", 0, 0, 0], ["Li", "3a", 0, 0, 0.1907], ["Li", "3a", 0, 0, 0.6934], ["Ce", "3a", 0, 0, 0.5059], ["I", "9b", 0.0231, 0.3398, 0.766], ["I", "9b", 0.033, 0.6948, 0.2663]], "relaxed_in": "r²SCAN+U (U = 1 eV on Ce)", "starting_structure": "a calculated one from the Alexandria database"}, "ground_state": {"method": "r²SCAN+U", "program": "dft", "energy_above_hull_meV_per_atom": 27, "magnetic_order": "ferromagnetic", "kind_of_order_is_decided_in_this_method": false}, "notes_on_the_results": {"notes": ["Every transition is moved up by 2.06 eV, which makes the least direct gap 4.17 eV, as in HSE06. The band gap in HSE06 is 4.13 eV, and without a phonon or the flip of a spin nothing is absorbed between the two.", "The transition across r²SCAN+U's least direct gap, at the zone-boundary point k = (0.5, 0, 0.5), is forbidden or nearly so: its Kane energy 2|p|²/m is under 0.01 eV. The first transition at that point whose mean Kane energy is 1 eV or more lies 2.18 eV higher.", "Direct absorption that is under 1 per μm, but can still matter in a thick piece, begins at the least direct gap of 4.17 eV.", "The polarisations' onsets lie close together: their spread, from where one reaches 1 per μm to where all do, is 0.02 eV.", "Up to 11 eV, the mean ε₂, smoothed by 0.1 eV, has peaks of 4.2 at 6.5 eV and 6.0 at 9.1 eV.", "The remaining notes are on the crystal's structure and ground state.", "The competing phase LiI in space group P6_3mc has its ions in tetrahedra, and isn't the usual form, which is rock salt.", "The magnetic order is undecided, since the lowest states are too close to rank with confidence. The spins lie 7.7 Å or more apart and hardly couple, so they would be paramagnetic at all but the lowest temperatures."]}, "run_times": {"this_property": ["HSE06 single point with band energies (10 atoms, 25 k-points, bands at 3 k-points, spin-polarised): 15 min on 16 vCPUs (Intel Xeon).", "r²SCAN+U single point with independent-particle optics (10 atoms, 100 k-points, 75 empty bands, k·p interpolation between the k-points, spin-polarised): 29 min on 4 vCPUs (Intel Xeon).", "r²SCAN+U single point with independent-particle optics (10 atoms, 100 k-points, 1 k-point for the optics, 34 empty bands, spin-polarised): 70 s on 16 vCPUs (Intel Xeon).", "Together these used 6.3 vCPU-hours."]}}